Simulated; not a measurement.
{"formula": "LuCo3", "space_group": "R-3m", "property": "relaxed structure and ground state", "method": {"name": "optB86b-vdW", "program": "VASP 6.6.1", "in_general": "The crystal is relaxed with density functional theory in VASP, a plane-wave PAW code, using optB86b-vdW, a nonlocal van der Waals functional, with spin. DFT starts from a learned potential's guess (PET-MAD or PET-OMat) where that lies near the starting structure, and from the starting structure too where the guess goes far. A few collinear magnetic orders are tried wherever a moment survives, and the relaxation keeps the starting symmetry unless such an order lowers it. All this is at 0 K, for perfectly ordered crystals, without zero-point energy, spin–orbit coupling or a Hubbard U. VASP gives the energies, forces and stresses, and our own optimiser moves the atoms and the cell, with the stress corrected for the finite cutoff.", "caveats": ["This functional's exchange is a GGA's, which makes a magnetic insulator's gap far too narrow, or closes it. In our test rev-vdW-DF2 gave NiCl₂ 1.0 eV, where HSE06 gave 4.2."]}, "notes": ["This functional's exchange is a GGA's, which makes a magnetic insulator's gap far too narrow, or closes it. In our test rev-vdW-DF2 gave NiCl₂ 1.0 eV, where HSE06 gave 4.2."], "values": {"volume_Å3_per_atom": 13.66, "density_g_per_cm3": 10.69, "formation_energy_eV_per_atom": -0.23, "band_gap_eV": 0.0, "magnetic_order": "ferromagnetic", "net_spin_moment_μB_per_formula_unit": 3.59, "largest_atomic_spin_moment_μB": 1.49}, "structure": {"cell": {"a": 4.876, "c": 23.88}, "sites": [["Lu", "3a", 0, 0, 0], ["Lu", "6c", 0, 0, 0.14], ["Co", "3b", 0, 0, 0.5], ["Co", "6c", 0, 0, 0.3351], ["Co", "18h", 0.1646, 0.8354, 0.2512]], "relaxed_in": "optB86b-vdW", "starting_structure": "a calculated one from the Materials Project", "before_relaxation": {"space_group": "R-3m", "cell": {"a": 4.92, "c": 24.166}, "sites": [["Lu", "3a", 0, 0, 0], ["Lu", "6c", 0, 0, 0.1397], ["Co", "3b", 0, 0, 0.5], ["Co", "6c", 0, 0, 0.3346], ["Co", "18h", 0.1652, 0.8348, 0.2514]]}}, "notes_on_the_results": {"notes": ["Relaxed LuCo₃: space group R-3m, 12 atoms in the primitive cell, 13.66 Å³ per atom, 10.69 g/cm³", "Neighbours: Lu1 has 18 Co (6 at 2.82 and 12 at 3.13 Å) and 2 Lu at 3.34 Å. Lu2 has 12 Co (6 at 2.80, 3 at 2.89 and 3 at 3.00 Å) and 4 Lu (3 at 3.09 and 1 at 3.34 Å). Co1 has 6 Co at 2.47 Å and 6 Lu at 2.89 Å [icosahedron]. Co2 has 9 Co (3 at 2.39, 3 at 2.44 and 3 at 2.82 Å) and 3 Lu at 2.82 Å. Co3 has 7 Co at 2.39 to 2.47 Å and 5 Lu (2 at 2.80, 1 at 3.00 and 2 at 3.13 Å) [icosahedron].", "Formation energy: −0.230 eV per atom, from hcp Lu (space group P6_3/mmc) and ferromagnetic hcp Co (space group P6_3/mmc).", "Magnetism: ferromagnetic, with a net moment of 3.59 μB per formula unit (μ₀M = 0.766 T). The moments within atomic spheres, whose radii are about 0.4 of each atom's shortest bond and so grow with it, are Lu1 −0.12, Lu2 −0.15, Co1 1.26, Co2 1.49, Co3 1.33 μB.", "This is the lowest state found from 15 collinear starts. On the structure relaxed from parallel spins, rougher runs with fewer k-points give the states these energies in meV per Co, by the share of pairs that are opposed: parallel, 0; none of Co2–Co3 at 2.39 Å, none of Co3–Co3 at 2.41 Å and all of Co2–Co3 at 2.44 Å (0.9 to 1.2 μB on Co), +40; none of Co2–Co3 at 2.39 Å, 2/3 of Co3–Co3 at 2.41 Å and 2/3 of Co2–Co3 at 2.44 Å (0.5 to 1.2 μB on Co), +51; all of Co2–Co3 at 2.39 Å, none of Co3–Co3 at 2.41 Å and all of Co2–Co3 at 2.44 Å (0.3 to 0.8 μB on Co), +68. With each relaxed and with the full k-points, the best other state lies 36 meV per Co higher. The list leaves out further states, from +68 up.", "Band gap (optB86b-vdW): none, so it is a metal. The density of states at the Fermi level, averaged over about 0.1 eV, is 1.23 per eV per atom. Its spin polarisation is 71%, in favour of the minority spin."]}, "run_times": {"this_calculation": ["VASP, optB86b-vdW single point, 13 runs (12 atoms): from 2.3 min (196 k-points, light settings) to 1.7 h (196 k-points, spin-polarised, light settings) on 16 vCPUs, summing to 8.5 h.", "VASP, optB86b-vdW single point, 7 runs (24 atoms, spin-polarised): from 12 min to 78 min (both of those: 98 k-points, light settings) on 32 vCPUs, summing to 3.4 h.", "The learned potential PET-OMat, finite-difference Hessian to precondition DFT's relaxation, 5 runs: from 8 s (12 atoms) to 15 s (24 atoms) on 4 vCPUs (AMD EPYC), summing to 63 s.", "VASP, optB86b-vdW relaxation, 2 runs (12 atoms, spin-polarised): 16 min (108 k-points, 4 steps) and 22 min (256 k-points, 3 steps) on 16 vCPUs.", "VASP, optB86b-vdW relaxation, 3 runs (24 atoms, spin-polarised): from 62 min (100 k-points, 7 steps) to 3.8 h (54 k-points, 10 steps) on 32 vCPUs (AMD EPYC), summing to 6.4 h.", "VASP, optB86b-vdW single point with band energies (12 atoms, 256 k-points, bands at 98 k-points, spin-polarised): 15 min on 16 vCPUs (AMD EPYC).", "Together these used 463 vCPU-hours."]}}